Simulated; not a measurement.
{"formula": "CuAu3Zn4", "space_group": "R-3m", "property": "Bader charges", "method": {"name": "r²SCAN, with Bader's analysis of the density", "program": "our DFT code", "known_error": "In our tests on over 100 crystals, our DFT code's and VASP's mean charges of an element differed by 0.01 e in the median, and by about 0.3 e at most, in perchlorates, where our DFT code's match a calculation with all the electrons."}, "notes": ["Sites are numbered by element in the order of the structure's list, and are given only where an element's atoms differ by 0.05 e or more.", "A Bader charge is not an oxidation state: in a salt it's usually smaller, and in an alloy it also counts how the atoms share the space.", "Our own script averages the atoms' charges, and gives any maximum of the density on a bond between two like atoms of a non-metal or metalloid to those atoms.", "Electrons between the atoms, as in an electride, count as an atom's unless the density has a maximum there.", "The values leave out spin–orbit coupling."], "values": {"mean_charges_e": {"Cu": 0.03, "Au": -0.72, "Zn": 0.53}, "charges_of_unlike_sites_e": {"Au1": -0.63, "Au2": -0.76, "Zn1": 0.56, "Zn2": 0.51}, "mean_basin_volumes_Å3": {"Cu": 13.2, "Au": 20.0, "Zn": 11.5}}, "structure": {"cell": {"a": 4.373, "c": 21.603}, "sites": [["Cu", "3a", 0, 0, 0], ["Au", "3b", 0, 0, 0.5], ["Au", "6c", 0, 0, 0.2539], ["Zn", "6c", 0, 0, 0.1227], ["Zn", "6c", 0, 0, 0.374]], "relaxed_in": "r²SCAN", "starting_structure": "a calculated one from the Alexandria database"}, "ground_state": {"method": "r²SCAN", "program": "our DFT code", "energy_above_hull_meV_per_atom": 20, "magnetic_order": "none"}, "run_times": {"this_property": ["Our DFT code, r²SCAN single point with Bader charges (8 atoms, 864 k-points): 26 s on 4 vCPUs (AMD EPYC)."]}}